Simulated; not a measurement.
{"formula": "K2TiO3", "space_group": "Cmcm", "property": "point defect", "of": {"defect": "interstitial H"}, "method": {"name": "HSE06 supercell at one k-point, with the atoms held where r²SCAN left them after a search in PBEsol, and corrected for its size", "program": "VASP 6.6.1, with our DFT code for the band gap and the permittivities, and pydefect 0.10.1 for the correction", "known_error": "Hydrogen's levels were 0.09 eV from measured ones on average in eight semiconductors, though in wide gaps it came out deep where a shallow state is also seen."}, "notes": ["Charges from +1 to −1 were calculated, in a supercell of 72 atoms whose images lie 10.0 Å apart. There, at one mean-value k-point, away from Γ, VASP relaxed twelve defect structures with PBEsol, and then, with r²SCAN, the best at each charge that the defect held. A relaxation stops, often at its first step in the second functional, once it is predicted to gain under 4 meV more in the first or 8 meV in the second, and that gain is counted. One that runs out of steps may have up to 50 meV left. The size correction (after Kumagai and Oba) uses a static permittivity of 7 to 24 by axis.", "Only its likeliest places were calculated, so a lower one may have been missed. Only the nearest neighbours are listed, so longer bonds may be left out.", "In such a compound of Ti, HSE06's gap may be too wide as well as too narrow, and the levels' depths err with it.", "The remaining notes are on the crystal's structure and ground state.", "In a wide-gap oxide of Ti, V, Nb, Ta, Mo or W, the gap in r²SCAN is typically 0 to 15% below the measured edge of absorption, by our tests."], "caution": "Some of these results are doubtful; see the notes after them.", "values": {"host_band_gap_eV": 5.19, "stable_charges": [1, -1], "transition_levels": [{"charges": "+1/-1", "above_valence_band_eV": 3.88, "below_conduction_band_eV": 1.31}]}, "structure": {"cell": {"a": 10.029, "b": 6.955, "c": 5.446}, "sites": [["K", "8g", 0.1624, 0.1482, 0.25], ["Ti", "4c", 0, 0.5852, 0.25], ["O", "4c", 0, 0.8379, 0.25], ["O", "8e", 0.3737, 0, 0]], "relaxed_in": "r²SCAN", "starting_structure": "a calculated one from the Materials Project"}, "ground_state": {"method": "r²SCAN", "program": "our DFT code", "energy_above_hull_meV_per_atom": 0, "magnetic_order": "none"}, "notes_on_the_results": {"notes": ["VASP then ran HSE06 on three of the defect's structures and on the perfect cell, with the atoms held. Those are the states that were stable in r²SCAN or might become so, and the hybrid hasn't tested any other charge. The valence-band top is the perfect cell's highest level, moved by r²SCAN's step from its k-point to the true top, and the gap of 5.2 eV is HSE06's by our DFT code.", "As the Fermi level rises through the gap, the defect's charge goes from +1 to −1. (+1/−1) lies 3.88 eV above the valence-band top and 1.31 eV below the conduction-band bottom. It takes more than one electron at once (negative U), and there the charge 0 lies 0.47 eV higher.", "Counting from the valence-band top, the study from r²SCAN's energies, in the same gap, has (+1/−1) at 3.76 eV.", "At a charge of +1, it has 1 O at 1.02 Å. At a charge of −1, it has 1 Ti at 1.83 Å and 2 K at 2.31 to 2.45 Å, and one O atom has moved 0.8 Å away from it.", "At a charge of 0, HSE06 leaves a force of 0.9 eV/Å, net of any in the perfect cell, on an atom of a localised state that misses being stable by 0.47 eV, so that state might gain up to some tenths of an eV by relaxing."]}, "run_times": {"this_property": ["Our DFT code, r²SCAN single point (12 atoms, 75 k-points): 8 s on 4 vCPUs (AMD EPYC).", "Our DFT code, HSE06 single point with band energies (12 atoms, 36 k-points, bands at 2 k-points): 36 s on 16 vCPUs (AMD EPYC).", "Our DFT code, r²SCAN single point with band energies (12 atoms, 90 k-points, bands at 4 k-points): 8 s on 4 vCPUs (AMD EPYC).", "Our DFT code, r²SCAN DFPT Γ-point phonons, permittivity and Born charges with their ground state (12 atoms, 75 k-points, further k-points of its own for the field's response): 27 s on 16 vCPUs (AMD EPYC).", "pydefect, finite-size charge corrections, 14 runs: 2 to 3 s each on 4 vCPUs, summing to 34 s.", "Its runs, timed or not, include those on the perfect crystal, and the semilocal search for the defect's structures."]}}